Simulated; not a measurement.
{"formula": "SmMo2SbO9", "space_group": "C2/c", "property": "relaxed structure and formation energy", "method": {"name": "r²SCAN", "program": "our DFT code", "known_error": "On compounds of trivalent lanthanides with 4f in the core in our tests, it missed measured volumes by 1.5% and five formation enthalpies by 0.1 eV per atom on average. Its competing phases and elements may have used any of our builds. Put on one zero, their energies agreed within 0.13 meV per atom in nine of ten, but about one magnetic run in fifty ended in another state."}, "notes": ["A learned potential took the relaxation's first steps, and DFT finished it. No distortion of lower symmetry was looked for, except any that an order of spins or orbitals brings, so the crystal may be unstable against one.", "The values with spin–orbit coupling rest on a further run, with no atom moved. All the others leave it out.", "The hull is built from a list of measured and predicted phases of these elements, in the same method. Most of those were relaxed by a learned potential and then loosely by DFT, which in a few left the potential's cell as it was.", "A label such as Sm1 counts that element's sites, in the structure's order.", "Our list of phases has no other structure of this formula, so none was compared.", "Sm is calculated as trivalent, with its 4f electrons held in the core, so their moment and levels are left out. Its PAW file is pslibrary's, regenerated with an added f projector that was set by agreement with VASP.", "Holding 4f in the core leaves false steps in formation energy from one lanthanide to the next. In our tests against measurement, and relative to La₂O₃, the sesquioxides in plain r²SCAN are bound too weakly by 0.4 eV for each Pr, 0.25 for Nd and 0.1 for Sm, and too strongly by up to 0.1 for Tb to Er and 0.2 for Tm. Gd's and Lu's, with 4f in the valence, are 0.15 and 0.2 too weak on that scale. The steps are smaller in alloys. The energy above the hull mostly cancels these steps. A frozen 4f shell overstates the lanthanides' contraction. In our r²SCAN tests against measured cells, insulators' volumes were typically 2% too large with Pr or Nd and 1 to 2% too small with Dy to Tm, against 0.5% too large with Y, La or Lu. Sm's empty 4f level may really lie below the conduction band, and narrow the gap.", "The gap in r²SCAN is usually too narrow, unless a real 4f level lies inside it.", "Its values with spin–orbit coupling are our DFT code's without it, plus the changes that VASP finds in r²SCAN, since our DFT code can't add it with our PAW files that hold 4f electrons in the core."], "values": {"formation_energy_eV_per_atom": -2.386, "energy_above_hull_meV_per_atom": 0, "band_gap_eV": 3.48, "gap_is_direct": false, "least_direct_gap_eV": 3.52, "density_g_per_cm3": 4.81, "volume_Å3_per_atom": 16.16, "magnetic_order_without_4f_moments": "none", "formation_energy_with_spin_orbit_eV_per_atom": -2.379, "band_gap_with_spin_orbit_eV": 3.47, "least_direct_gap_with_spin_orbit_eV": 3.51, "dimensions_of_bonding": 3, "is_polar": false, "nearest_neighbours_Å": {"Mo–O": 1.74, "Sb–O": 1.99, "Sm–O": 2.36}, "neighbours": {"Sm1 and Sm2": "8 O at 2.36 to 2.47 Å", "Mo1 and Mo2": "4 O at 1.74 to 1.82 Å [MoO₄ tetrahedron, angles 101 to 114°]", "Sb": "4 O at 1.99 to 2.29 Å [SbO₄, all to one side, with angles of 75 to 150°]", "O1": "2 Sb at 1.99 and 2.08 Å (103° apart) and 1 Sm at 2.42 Å", "O2, O3, O4, O5, O6 and O7": "1 Mo at 1.74 to 1.77 Å and 1 Sm at 2.36 to 2.47 Å", "O8": "1 Mo at 1.82 Å, 1 Sb at 2.29 Å and 1 Sm at 2.41 Å", "O9": "1 Mo at 1.82 Å and 1 Sb at 2.00 Å (Mo–O–Sb 164°)"}, "shortest_distances_of_other_pairs_Å": {"Sb–Sb": 3.18, "Mo–Sb": 3.63, "Sm–Sb": 3.73, "Sm–Mo": 3.87, "Mo–Mo": 3.88}, "lowest_mixture_of_other_formulas": [{"formula": "Sm2Mo3O12", "space_group": "C2/c", "share_of_atoms": 0.654, "formation_energy_eV_per_atom": -2.724, "structure_is_from": "the Materials Project"}, {"formula": "MoSb2O6", "space_group": "P-1", "share_of_atoms": 0.346, "formation_energy_eV_per_atom": -1.727, "structure_is_from": "the Materials Project"}], "energy_above_that_mixture_meV_per_atom": -7}, "structure": {"cell": {"a": 13.029, "b": 14.312, "c": 10.843, "beta": 123.77}, "sites": [["Sm", "4e", 0, 0.1249, 0.25], ["Sm", "4e", 0, 0.6729, 0.25], ["Mo", "8f", 0.1541, 0.1058, 0.0274], ["Mo", "8f", 0.247, 0.1877, 0.6969], ["Sb", "8f", 0.1347, 0.4843, 0.536], ["O", "8f", 0.0183, 0.4426, 0.6001], ["O", "8f", 0.0798, 0.0159, 0.9001], ["O", "8f", 0.0846, 0.2122, 0.9385], ["O", "8f", 0.1208, 0.262, 0.277], ["O", "8f", 0.1385, 0.0869, 0.1771], ["O", "8f", 0.1411, 0.1632, 0.5094], ["O", "8f", 0.18, 0.2672, 0.7556], ["O", "8f", 0.189, 0.4084, 0.9254], ["O", "8f", 0.2089, 0.4211, 0.1985]], "relaxed_in": "r²SCAN", "before_relaxation": {"source": "a calculated one from the Materials Project", "space_group": "C2/c", "cell": {"a": 13.197, "b": 14.579, "c": 10.992, "beta": 123.54}, "sites": [["Sm", "4e", 0, 0.1249, 0.25], ["Sm", "4e", 0, 0.6734, 0.25], ["Mo", "8f", 0.1535, 0.1054, 0.0259], ["Mo", "8f", 0.2469, 0.1877, 0.6945], ["Sb", "8f", 0.1348, 0.4865, 0.5371], ["O", "8f", 0.0176, 0.4413, 0.5986], ["O", "8f", 0.0803, 0.015, 0.8994], ["O", "8f", 0.0855, 0.2116, 0.9355], ["O", "8f", 0.1198, 0.261, 0.2759], ["O", "8f", 0.1362, 0.0882, 0.1754], ["O", "8f", 0.1443, 0.1621, 0.5064], ["O", "8f", 0.1757, 0.2661, 0.7494], ["O", "8f", 0.1878, 0.4079, 0.923], ["O", "8f", 0.2094, 0.4207, 0.2004]]}}, "notes_on_the_results": {"notes": ["Through its 8 O, Sm1 shares corners with 8 Mo. Through its 8 O, Sm2 shares edges with 2 Sb, and corners with 6 Mo and 2 Sb. Through its 4 O, Mo1 shares corners with 4 Sm and 1 Sb. Through its 4 O, Mo2 shares corners with 3 Sm and 1 Sb. Through its 4 O, Sb shares edges with 1 Sm and 1 Sb, and corners with 1 Sm and 2 Mo.", "The formation energy is relative to rhombohedral Sm, bcc Mo, rhombohedral Sb and O₂ molecules.", "The relaxed crystal is itself among the listed phases, one from the Materials Project, and the Materials Project or the COD lists a sample in its space group.", "No moments survive from a start with parallel spins.", "The band gap is indirect, from Γ to a point near k = (0.42, 0, 0.12). At their nearest, the two edges' k-points lie 0.30 Å⁻¹ apart. The least direct gap lies at a point near k = (0.37, 0, 0.12). Here k is in the reciprocal axes of the conventional cell.", "In VASP's r²SCAN, the gap with spin–orbit coupling is 3.46 eV, against 3.47 eV without it."]}, "run_times": {"relaxation_and_ground_state": ["The learned potential PET-OMat, first guess at the structure, which DFT may not use (52 atoms): 11 s on 4 vCPUs (AMD EPYC).", "Our DFT code, r²SCAN single point, 2 runs (52 atoms): 12 s (48 k-points) and 29 s (18 k-points, spin-polarised) on 16 vCPUs (AMD EPYC).", "Our DFT code, r²SCAN relaxation (52 atoms, 18 k-points, 8 steps): 33 s on 16 vCPUs (AMD EPYC).", "Our DFT code, r²SCAN single point with band energies, 2 runs (52 atoms, 18 k-points): 17 s (bands at 16 k-points) and 53 s (bands at 59 k-points) on 16 vCPUs (AMD EPYC)."]}}